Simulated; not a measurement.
{"formula": "ScRuIn2", "space_group": "Cmcm", "property": "orbital make-up of the electronic states", "method": {"name": "r²SCAN, with Löwdin's projections of the states", "program": "our DFT code", "known_error": "In our tests on 61 crystals, our DFT code and VASP agreed within 0.05 eV on a centre and 1 point on a share nine times in ten, but another choice of orbitals often changes a share by 10 to 60% of itself, and typically moves a centre by 0.1 eV, or by 0.3 for an early metal's d and 0.7 for a metal's p."}, "notes": ["Our DFT code projects the states on free atoms' orbitals, made orthogonal by Löwdin's method, and our own script averages over energy, so counts and shares are approximate.", "A shell's centre is the mean energy of the middle 80% of its filled states, over all its element's atoms, and its marks are the means around their 10% and 90% points. Its count includes its share of the bonds, so a formally empty shell has one too.", "Energies are from the Fermi level, and states are counted down to −12 eV, or −17 for Sc 3d, In 5s and In 5p. A shell may have gaps between its marks, so its centre is a mean and needn't be a level. Weight in a distant band can pull a mark far out, and the centre too.", "Densities of states are of both spins, and are converged to about 5%, except beside narrow peaks and in dips. Those at the Fermi level are averaged over about 0.1 eV, so beside a steep edge they take in its tail.", "The rest of the states lies in shells that aren't named, such as most elements' outer s, or in no orbital, as between the atoms. Most metals' empty p shells aren't projected on, so their neighbours' counts and shares take in part of that weight.", "The d shell of Sc is wide enough to take in part of the neighbours' states, so its weight in the filled states and at the Fermi level can be too high.", "These states are calculated without spin–orbit coupling, which would split In 5p."], "structure": {"cell": {"a": 3.332, "b": 10.494, "c": 9.057}, "sites": [["Sc", "4c", 0, 0.063, 0.25], ["Ru", "4c", 0, 0.7623, 0.25], ["In", "8f", 0, 0.3635, 0.0379]], "relaxed_in": "r²SCAN", "starting_structure": "a calculated one from the Alexandria database"}, "values": {"filled_shells": {"Sc 3d": {"electrons_per_atom": 1.7, "centre_eV": -2.0, "lower_mark_eV": -4.7, "upper_mark_eV": -0.5}, "Ru 4d": {"electrons_per_atom": 7.5, "centre_eV": -1.9, "lower_mark_eV": -3.5, "upper_mark_eV": -0.8}, "In 5s": {"electrons_per_atom": 1.1, "centre_eV": -5.94, "lower_mark_eV": -8.6, "upper_mark_eV": -2.1}, "In 5p": {"electrons_per_atom": 2.2, "centre_eV": -3.11, "lower_mark_eV": -7.1, "upper_mark_eV": -0.6}}, "states_at_the_fermi_level_per_eV_per_atom": 0.41, "mean_states_per_eV_per_atom_in_ranges_from_the_fermi_level": {"−1.5 to 0 eV": 0.8, "−0.3 to 0 eV": 0.46, "0 to 0.3 eV": 0.41, "0 to 1.5 eV": 0.54}, "shares_at_the_fermi_level_percent": {"In 5p": 32, "Sc 3d": 27, "Ru 4d": 26, "In 5s": 5, "the rest": 10}, "states_at_the_fermi_level_per_eV_per_atom_of_its_element": {"Sc 3d": 0.44, "Ru 4d": 0.43, "In 5s": 0.04, "In 5p": 0.27}}, "ground_state": {"method": "r²SCAN", "program": "our DFT code", "energy_above_hull_meV_per_atom": 66, "magnetic_order": "none"}, "notes_on_the_results": {"notes": ["Within 1.5 eV of the Fermi level the density of states, per eV and atom and averaged over about 0.1 eV, is highest (1.86) at the lower end of that range. Within 1.5 eV of the Fermi level it is lowest (0.39) at +0.30 eV."]}, "run_times": {"this_property": ["Our DFT code, r²SCAN single point with density of states (8 atoms, 484 k-points, 3,528-point k-mesh for the density of states): 35 s on 16 vCPUs (AMD EPYC)."]}}